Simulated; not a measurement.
{"formula": "Ti4MoNi3", "space_group": "Pmmm", "property": "magnetic ground state among collinear orders", "method": {"name": "r²SCAN", "program": "dft", "known_error": "On metals of V to Ni other than oxides and halides in our tests, it told rightly whether a magnet has a net moment or is an antiferromagnet in 82 of 96, made strong magnets' net moments 14% too large on average, and gave moments to 13 of 22 that have no magnetic order. Its competing phases and elements may have used any of our builds. Put on one zero, their energies agreed within 0.13 meV per atom in nine of ten, but about one magnetic run in fifty ended in another state."}, "notes": ["The moments are spins alone, and a site's is that within a sphere whose radius is about 0.4 of its atom's shortest bond.", "A label such as Ni1 counts that element's sites, in the structure's order.", "Plain r²SCAN's moments in the antiferromagnetic metals that we tested were about right where the measured ones are large, but 1 to 2 μB too high where those are about 2 μB or less. Plain r²SCAN also gives moments, small or large, to many metals that have no magnetic order."], "caution": "Some of these results are doubtful; see the notes after them.", "values": {"magnetic_order": "antiferromagnetic", "kind_of_order_is_decided_in_this_method": true, "net_moment_μB_per_formula_unit": 0.0, "site_moments_μB": {"Ni1": [0.61, -0.61]}, "list_of_orders": [{"order": "the ground state's order (spins opposed in all of the Ni1–Ni1 pairs at 3.12 Å and all at 4.24 Å)", "energy_meV_per_magnetic_atom": -24}, {"order": "spins opposed in all of the Ni1–Ni2 pairs at 2.94 Å, all of the Ni1–Ni1 pairs at 3.12 Å and none at 4.24 Å (0.3 to 0.6 μB on Ni)", "energy_meV_per_magnetic_atom": -24}, {"order": "spins opposed in all of the Ni1–Ni1 pairs at 3.12 Å and none at 4.24 Å", "energy_meV_per_magnetic_atom": -14.7}, {"order": "spins opposed in all of the Ni2–Ti2 pairs at 2.56 Å, all of the Ni1–Ni2 pairs at 2.94 Å, half of the Ni1–Ni1 pairs at 3.12 Å and none at 4.24 Å (0.2 μB on only half of the Ti)", "energy_meV_per_magnetic_atom": -3.5}, {"order": "parallel spins (0.1 μB on Ti)", "energy_meV_per_magnetic_atom": 0}]}, "structure": {"cell": {"a": 3.141, "b": 4.228, "c": 8.388}, "sites": [["Ti", "1a", 0, 0, 0], ["Ti", "1c", 0, 0, 0.5], ["Ti", "2r", 0, 0.5, 0.2537], ["Mo", "1f", 0.5, 0.5, 0], ["Ni", "1h", 0.5, 0.5, 0.5], ["Ni", "2s", 0.5, 0, 0.2598]], "relaxed_in": "r²SCAN", "starting_structure": "a calculated one from the Alexandria database"}, "ground_state": {"method": "r²SCAN", "program": "dft", "energy_above_hull_meV_per_atom": 40}, "notes_on_the_results": {"notes": ["By their coarse meshes of k-points, the list's energies can be several meV off.", "Spins are opposed in all of the Ni1–Ni1 pairs at 3.14 Å and in all at 4.23 Å. The spins form alternating (111) layers, 2.4 Å apart.", "This is the lowest state found from ten collinear starts. The list's distances and energies, per magnetic atom, are from rougher runs with fewer k-points, on the structure relaxed from parallel spins. With the two compared states relaxed and with the full k-points, this state lies 29 meV per magnetic atom below parallel spins. The list leaves out further states, from +3.1 up. The atoms that count as magnetic here are 1/3 of the Ni."]}}